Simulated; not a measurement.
{"formula": "C8H8Br2CdN2S2", "space_group": "P-1", "property": "spin–orbit splittings at the band edges", "method": {"name": "r²SCAN with spin–orbit coupling", "program": "dft", "known_error": "In our tests on 11 semiconductors with no atom heavier than tellurium, r²SCAN's split-off energies were typically 5% under the measured ones (in Carrier and Wei, arXiv:cond-mat/0403409), while its gaps are usually too narrow, and its spin splittings have had only one test against measurement (Sakano et al., arXiv:1205.3005)."}, "notes": ["The bands, and so the gap, were made self-consistent with spin–orbit coupling, with no atom moved.", "The crystal has an inversion, which with time reversal keeps every level twofold, so no band's spins are split.", "Coordinates of k are in the reciprocal axes of the conventional cell.", "The remaining notes are on the crystal's structure and ground state.", "The gap in r²SCAN+rVV10 is typically 20 to 30% too narrow, by our tests."], "structure": {"cell": {"a": 7.046, "b": 9.558, "c": 10.312, "alpha": 112.46, "beta": 105.51, "gamma": 93.35}, "sites": [["N", "2i", 0.2266, 0.3123, 0.2114], ["N", "2i", 0.2548, 0.1426, 0.9282], ["H", "2i", 0.0586, 0.5549, 0.3865], ["H", "2i", 0.2494, -0.0142, 0.5747], ["H", "2i", 0.2409, 0.5634, 0.5484], ["H", "2i", 0.2421, 0.8329, 1.0066], ["H", "2i", 0.2772, -0.0079, 0.2687], ["H", "2i", 0.1403, 0.149, 0.6523], ["H", "2i", 0.3132, 0.6172, 0.4187], ["H", "2i", 0.4021, 0.1664, 0.7047], ["Cd", "2i", 0.25, 0.409, 0.0267], ["C", "2i", 0.2102, 0.5375, 0.4315], ["C", "2i", 0.2304, 0.3766, 0.3499], ["C", "2i", 0.2447, 0.1598, 0.1687], ["C", "2i", 0.2627, 0.1069, 0.2767], ["C", "2i", 0.2487, 0.0704, 0.02], ["C", "2i", 0.2486, 0.9155, 0.9589], ["C", "2i", 0.2579, 0.0456, 0.7981], ["C", "2i", 0.2627, 0.0878, 0.6747], ["S", "2i", 0.2583, 0.2517, 0.4351], ["S", "2i", 0.256, 0.8605, 0.7834], ["Br", "2i", 0.1496, 0.6866, 0.1643], ["Br", "2i", 0.3445, 0.5103, 0.825]], "relaxed_in": "r²SCAN+rVV10", "starting_structure": "a measured one from the Crystallography Open Database"}, "values": {"r²SCAN_gap_without_the_coupling_eV": 3.06, "r²SCAN_gap_with_the_coupling_eV": 3.06, "valence_top_at": "near k = (0.42, 0.17, −0.46)", "conduction_bottom_at": "zone-boundary point k = (0.5, 0, 0)", "valence_spin_splitting_meV": 0, "valence_spin_splitting_coefficient_α_eV_Å": 0, "conduction_spin_splitting_meV": 0, "conduction_spin_splitting_coefficient_α_eV_Å": 0}, "ground_state": {"method": "r²SCAN+rVV10", "program": "dft", "energy_above_hull_meV_per_atom": 222, "magnetic_order": "none"}, "notes_on_the_results": {"notes": ["Without the coupling, neither edge is a threefold level that lies clear of the other bands, so no split-off energy is given."]}, "run_times": {"this_property": ["r²SCAN single point, 2 runs (46 atoms): 8 s (16 k-points) and 25 s (80 k-points) on 16 vCPUs (AMD EPYC).", "r²SCAN single point with band energies, 3 runs (46 atoms, 16 k-points): from 10 s (bands at 15 k-points) to 25 s (bands at 78 k-points) on 16 vCPUs (AMD EPYC), summing to 50 s.", "r²SCAN+SOC single point with band energies (46 atoms, 16 k-points, with a search for the band edges over many further k-points): 39 s on 16 vCPUs (AMD EPYC).", "Together these used 33 vCPU-minutes."]}}